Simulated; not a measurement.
{"formula": "AgRh5S8", "space_group": "F-43m", "property": "magnetic ground state among collinear orders", "method": {"name": "r²SCAN", "program": "dft", "known_error": "On metals with no moment on V to Ni or in an f shell in our tests, it told rightly whether a magnet has a net moment or is an antiferromagnet in 4 of 7, gave moments to 7 of 18 that have no magnetic order, and made weak magnets' moments several times too large. Its competing phases and elements may have used any of our builds. Put on one zero, their energies agreed within 0.13 meV per atom in nine of ten, but about one magnetic run in fifty ended in another state."}, "notes": ["The moments are spins alone, and a site's is that within a sphere whose radius is about 0.4 of its atom's shortest bond.", "A label such as Rh1 counts that element's sites, in the structure's order.", "The polarisation is averaged over about 0.1 eV.", "r²SCAN can give a metal moments that are too large, or that the real one lacks, and can choose the wrong order."], "caution": "Some of these results are doubtful; see the notes after them.", "values": {"magnetic_order": "ferromagnetic", "kind_of_order_is_decided_in_this_method": true, "net_moment_μB_per_formula_unit": 2.0, "magnetisation_T": 0.094, "site_moments_μB": {"Rh1": 0.88, "Rh2": 0.08, "S1": 0.05, "S2": 0.03}, "spin_polarisation_at_fermi_level_percent": 98, "whole_band_gap_of_the_insulating_spin_eV": 0.32, "list_of_orders": [{"order": "spins opposed in 2/3 of the Rh1–Rh1 pairs at 7.06 Å", "energy_meV_per_magnetic_atom": -1.6}, {"order": "parallel spins", "energy_meV_per_magnetic_atom": 0}, {"order": "spins opposed in 1/4 of the Rh1–Rh1 pairs at 7.06 Å", "energy_meV_per_magnetic_atom": 7.2}, {"order": "spins opposed in half of the Rh1–Rh1 pairs at 7.06 Å", "energy_meV_per_magnetic_atom": 34}]}, "structure": {"cell": {"a": 9.978}, "sites": [["Ag", "4a", 0, 0, 0], ["Rh", "4c", 0.25, 0.25, 0.25], ["Rh", "16e", 0.626, 0.626, 0.626], ["S", "16e", 0.385, 0.385, 0.385], ["S", "16e", 0.8595, 0.8595, 0.8595]], "relaxed_in": "r²SCAN", "starting_structure": "a calculated one from the Alexandria database"}, "ground_state": {"method": "r²SCAN", "program": "dft", "energy_above_hull_meV_per_atom": 67}, "notes_on_the_results": {"notes": ["By their coarse meshes of k-points, the list's energies can be several meV off.", "This is the lowest state found from nine collinear starts. The list's distances and energies, per magnetic atom, are from rougher runs with fewer k-points, on the structure relaxed from parallel spins. With the full k-points, and relaxed only where that promised a gain, the best other state lies 4.6 meV per magnetic atom higher. The list leaves out the state without moments, which lies at +101. The atoms that count as magnetic here are 1/5 of the Rh.", "The Rh ions lie on a symmetry axis and, by a rough count from the net moment, may have their d level partly filled. Uniform strains that split it led to no clearly lower state, but no run started from a Jahn–Teller distortion that alternates from ion to ion. So r²SCAN could have missed a gap that needs such a distortion, or an order of the orbitals or charges.", "It is a half-metal, with its gap in the minority spin.", "The ground state leaves out spin–orbit coupling, which is strong on Rh, and can change or remove the moments, and with them the order and any gap."]}}